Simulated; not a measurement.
{"formula": "AgCrS2", "space_group": "R3m", "property": "surface energy and band edges", "of": {"face": "(0 0 0 1)", "terminations": ["half a plane of Ag, with S at 2.41 Å beneath it as cut", "half a plane of Ag, with S at 1.78 Å beneath it as cut"]}, "method": {"name": "r²SCAN on a slab, with HSE06 for the band edges that are marked so", "program": "dft"}, "notes": ["The cut leaves half of one plane on each side, and a face that ends in a whole plane can have very different values.", "The cut breaks 18.5 Ag–S (2.41 to 2.71 Å) and 4.6 Ag–Cr (3.13 Å) bonds per nm², for the two new faces together.", "The slab's two sides differ, so its energy and stress are their means, and any pair of numbers is in the order of the terminations.", "The slab is bare and stoichiometric. A learned potential (PET-OMat) chose its cut and starting positions, from which r²SCAN relaxed it, with its middle held.", "The remaining notes are on the crystal's structure and ground state.", "A real form can lie above another if it is made at high pressure or temperature. DFT can also misrank two forms, as r²SCAN puts rutile above anatase, and hcp Co above bcc.", "r²SCAN can choose the wrong magnetic order, or give one to a crystal that really has none."], "caution": "Some of these results are doubtful; see the notes after them.", "values": {"mean_surface_energy_J_per_m2": null, "ionisation_energy_eV": null, "electron_affinity_eV": null}, "structure": {"cell": {"a": 3.529, "c": 20.387}, "sites": [["Ag", "3a", 0, 0, 0], ["Cr", "3a", 0, 0, 0.1537], ["S", "3a", 0, 0, 0.4206], ["S", "3a", 0, 0, 0.8816]], "relaxed_in": "r²SCAN", "starting_structure": "a measured one from the Crystallography Open Database", "slab": {"atoms": 32, "thickness_A": 27.2, "surface_cell": {"a": 3.53, "b": 6.11, "gamma": 90.0}}}, "ground_state": {"method": "r²SCAN", "program": "dft", "energy_above_hull_meV_per_atom": 13, "magnetic_order": "antiferromagnetic"}, "notes_on_the_results": {"notes": ["The slab, or the cell that it's set against, may not have kept the crystal's state of spins and orbitals, since the slab has under a quarter of that cell's gap. So its figures are unreliable, and none is given as a value.", "The remaining notes are on the crystal's structure and ground state.", "The crystal lies 13 meV per atom above another structure of this formula, one built by analogy with a form of AuCrS₂, in space group R-3m.", "Without a U, the gap in r²SCAN of a compound with moments on an open d shell can be several times too narrow."], "on_the_method": {"known_error": "None applies, since it gives no value."}}, "run_times": {"this_property": ["The learned potential PET-OMat, first guess at the structure, which DFT may not use (8 atoms): 12 s on 4 vCPUs (AMD EPYC).", "The learned potential PET-OMat, screening and relaxations of candidate slabs, 5 runs (at most 96 atoms): from 33 s (1 face) to 3.9 min (12 faces) on 16 vCPUs, summing to 11 min.", "r²SCAN single point, 25 runs (spin-polarised): from 12 s (16 atoms, 60 k-points) to 8.3 min (80 atoms, 48 k-points, cell with vacuum) on 16 vCPUs, summing to 62 min.", "r²SCAN single point, 6 runs (spin-polarised): from 20 s (8 atoms, 96 k-points) to 55 s (16 atoms, 24 k-points, cell with vacuum) on 4 vCPUs (AMD EPYC), summing to 2.8 min.", "r²SCAN relaxation in a fixed cell, 6 runs (spin-polarised, cell with vacuum): from 17 s (16 atoms, 15 k-points, 4 steps) to 16 min (80 atoms, 22 k-points, 9 steps) on 16 vCPUs (AMD EPYC), summing to 28 min.", "HSE06 single point with band energies (8 atoms, 64 k-points, bands at 4 k-points, spin-polarised): 32 s on 16 vCPUs (AMD EPYC).", "r²SCAN single point with band energies (8 atoms, 64 k-points, bands at 1 k-point, spin-polarised): 7 s on 4 vCPUs (AMD EPYC).", "r²SCAN single point with band energies (80 atoms, 48 k-points, bands at 16 k-points, spin-polarised, cell with vacuum): 11 min on 16 vCPUs (AMD EPYC).", "HSE06 single point (16 atoms, 24 k-points, spin-polarised, cell with vacuum): 15 min on 16 vCPUs (AMD EPYC).", "HSE06 single point (56 atoms, 6 k-points, spin-polarised, cell with vacuum): 97 min on 32 vCPUs (AMD EPYC).", "Together these used 86 vCPU-hours.", "These runs were for 8 cuts of its faces together."]}}